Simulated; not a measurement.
{"formula": "LuB2", "space_group": "P6/mmm", "property": "relaxed structure and ground state", "method": {"name": "PBE+D3", "program": "dft", "in_general": "The crystal is relaxed with density functional theory in a plane-wave PAW code, using PBE+D3, with spin. That is PBE, a GGA functional, with the D3(BJ) correction for dispersion forces. DFT starts from a learned potential's guess (PET-MAD or PET-OMat) where that lies near the starting structure, and from the starting structure too where the guess goes far. A few collinear magnetic orders are tried wherever a moment survives, and the relaxation keeps the starting symmetry unless such an order lowers it. All this is at 0 K, for perfectly ordered crystals, without zero-point energy, spin–orbit coupling or a Hubbard U."}, "structure": {"cell": {"a": 3.206, "c": 3.663}, "sites": [["Lu", "1a", 0, 0, 0], ["B", "2d", "1/3", "2/3", 0.5]], "relaxed_in": "PBE+D3", "starting_structure": "a measured one from the Crystallography Open Database", "before_relaxation": {"space_group": "P6/mmm", "cell": {"a": 3.244, "c": 3.706}, "sites": [["Lu", "1a", 0, 0, 0], ["B", "2d", "1/3", "2/3", 0.5]]}}, "values": {"volume_Å3_per_atom": 10.87, "density_g_per_cm3": 10.01, "formation_energy_eV_per_atom": -0.756, "band_gap_eV": 0.0, "magnetic_order": "none"}, "measured": ["Measured at an unlisted temperature: a = 3.244 Å and c = 3.706 Å (High Temperatures-High Pressures 22, 453, 1990; COD 1510749). The relaxed volume is 3.5% smaller."], "notes_on_the_results": {"notes": ["Relaxed LuB₂: space group P6/mmm, 3 atoms in the primitive cell, 10.87 Å³ per atom, 10.01 g/cm³", "Neighbours: Lu has 12 B at 2.60 Å and 6 Lu at 3.21 Å. B has 3 B at 1.85 Å and 6 Lu at 2.60 Å.", "Formation energy: −0.756 eV per atom, from hcp Lu (space group P6_3/mmc) and α-rhombohedral B (space group R-3m).", "Magnetism: no moments. No lower state came from starting with parallel spins.", "Band gap (PBE+D3): none, so it is a metal. The density of states at the Fermi level, averaged over about 0.1 eV, is 0.29 per eV per atom."]}, "run_times": {"this_calculation": ["PBE+D3 single point, 4 runs (3 atoms): from 3 s (294 k-points, spin-polarised) to 4 s (1,210 k-points, light settings) on 4 vCPUs (AMD EPYC), summing to 14 s.", "PBE+D3 relaxation, 2 runs (3 atoms, 5 steps): 4 s (1,440 k-points) and 9 s (7,938 k-points) on 4 vCPUs (AMD EPYC).", "PBE+D3 single point with band energies (3 atoms, 1,584 k-points, bands at 448 k-points): 5 s on 4 vCPUs (AMD EPYC).", "s-dftd3, D3 dispersion energies at several volumes (3 atoms): 1 s on 4 vCPUs (AMD EPYC).", "Together these used 2.2 vCPU-minutes."]}}